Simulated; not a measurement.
{"formula": "RbK2Br3", "space_group": "Immm", "property": "relaxed structure and formation energy", "method": {"name": "r²SCAN+rVV10", "program": "dft"}, "notes": ["A learned potential took the relaxation's first steps, and DFT finished it. No distortion of lower symmetry was looked for, except any that an order of spins or orbitals brings, so the crystal may be unstable against one.", "The hull is built from a list of measured and predicted phases of these elements, in the same method. Most of those were relaxed by a learned potential and then loosely by DFT, which in a few left the potential's cell as it was.", "A label such as Br1 counts that element's sites, in the structure's order.", "The formation energy is relative to bcc Rb, bcc K and solid Br₂.", "The gap of a halide in r²SCAN+rVV10 is typically 25 to 35% too narrow, by our tests."], "caution": "Some of these results are doubtful; see the notes after them.", "structure": {"cell": {"a": 4.69, "b": 6.66, "c": 14.105}, "sites": [["Rb", "2a", 0, 0, 0], ["K", "4i", 0, 0, 0.3344], ["Br", "2d", 0.5, 0, 0.5], ["Br", "4j", 0.5, 0, 0.174]], "relaxed_in": "r²SCAN+rVV10", "before_relaxation": {"source": "a calculated one from the Alexandria database", "space_group": "Immm", "cell": {"a": 4.796, "b": 6.807, "c": 14.413}, "sites": [["Rb", "2a", 0, 0, 0], ["K", "4i", 0, 0, 0.3341], ["Br", "2d", 0.5, 0, 0.5], ["Br", "4j", 0.5, 0, 0.1735]]}}, "values": {"formation_energy_eV_per_atom": -1.976, "energy_above_hull_meV_per_atom": 5, "cohesive_energy_eV_per_atom": 3.16, "band_gap_eV": 4.96, "gap_is_direct": true, "least_direct_gap_eV": 4.96, "density_g_per_cm3": 3.04, "volume_Å3_per_atom": 36.72, "magnetic_order": "none", "dimensions_of_bonding": 3, "is_polar": false, "nearest_neighbours_Å": {"K–Br": 3.26, "Rb–Br": 3.33}, "neighbours": {"Rb": "6 Br (2 at 3.33 and 4 at 3.39 Å) [RbBr₆ octahedron]", "K": "6 Br (2 at 3.26, 2 at 3.31 and 2 at 3.33 Å) [KBr₆ octahedron]", "Br1": "4 K at 3.31 Å and 2 Rb at 3.33 Å", "Br2": "4 K (2 at 3.26 and 2 at 3.33 Å) and 2 Rb at 3.39 Å"}, "lowest_mixture_of_other_formulas": [{"formula": "KBr", "space_group": "Fm-3m", "share_of_atoms": 0.667, "formation_energy_eV_per_atom": -1.979, "structure_is_from": "the Materials Project"}, {"formula": "RbBr", "space_group": "Pm-3m", "share_of_atoms": 0.333, "formation_energy_eV_per_atom": -1.985, "structure_is_from": "the Materials Project"}], "energy_above_that_mixture_meV_per_atom": 5}, "notes_on_the_results": {"notes": ["The RbBr in the mixture lies 3 meV per atom below its usual form, which is in space group Fm-3m (COD 9009737).", "Another structure of this formula, one from OQMD in space group P-3m1, lies 2 meV per atom below the crystal, which counts as a tie, and has nearly the same volume.", "No moments survive from a start with parallel spins.", "The band gap is direct, at Γ."], "on_the_method": {"known_error": "On compounds with a large volume per atom in our tests, it missed measured formation enthalpies by 0.06 eV per atom and volumes by 1.7% on average. Its competing phases and elements may have used any of our builds. Put on one zero, their energies agreed within 0.13 meV per atom in nine of ten, but about one magnetic run in fifty ended in another state."}}, "run_times": {"relaxation_and_ground_state": ["The learned potential PET-MAD, first guess at the structure, which DFT may not use (6 atoms): 13 s on 4 vCPUs (AMD EPYC).", "r²SCAN+rVV10 single point (6 atoms, 48 k-points, spin-polarised): 16 s on 4 vCPUs (Intel Xeon).", "r²SCAN+rVV10 relaxation (6 atoms, 48 k-points, 5 steps): 19 s on 4 vCPUs (Intel Xeon).", "r²SCAN+rVV10 relaxation (6 atoms, 200 k-points, 2 steps): 6 s on 16 vCPUs (Intel Xeon).", "r²SCAN+rVV10 single point with band energies, 2 runs (6 atoms, 48 k-points): 5 s (bands at 4 k-points) and 19 s (bands at 78 k-points) on 4 vCPUs (Intel Xeon).", "Together these used 6.4 vCPU-minutes."]}}